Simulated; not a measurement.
{"formula": "Mg2CdSe3", "space_group": "Cc", "property": "Raman spectrum", "method": {"name": "harmonic modes at Γ, from force constants by displacements in r²SCAN+rVV10, and Born charges and Raman tensors by perturbation theory in r²SCAN, with Placzek's formula for a powder's areas at 532 nm and 300 K, off resonance", "program": "The DFT code, with our own scripts for the modes, their symmetries and their areas", "known_error": "In our tests on 40 insulators, half of 110 measured Raman lines were met within 1.4%, and nine in ten within 7%; the line of largest area was the one that is measured strongest in 8 of 10 crystals (whose spectra we took from memory), and no efficiency was set against a measured one."}, "notes": ["Strongest means of largest area. Widths aren't calculated, and a narrow line may stand taller.", "Only a few kinds of bond are examined in naming a mode's motion, so it may also stretch others.", "Stability away from Γ wasn't calculated.", "The remaining notes are on the crystal's structure and ground state.", "The gap in r²SCAN+rVV10 is typically 20 to 30% too narrow, by our tests."], "caution": "Some of these results are doubtful; see the notes after them.", "values": {"lines_allowed_by_symmetry": 33, "strongest_line_cm-1": 59, "strongest_line_percent_of_area": 29, "strongest_line_efficiency_1e-9_per_cm_per_sr": 88, "total_efficiency_1e-9_per_cm_per_sr": 310, "lines": [{"frequency_cm-1": 42, "symmetry": "A″", "area_percent_of_strongest": null, "kinetic_energy_and_motion": "Cd 50%, Se 44%"}, {"frequency_cm-1": 43, "symmetry": "A′", "area_percent_of_strongest": null, "kinetic_energy_and_motion": "Se 48%, Cd 44%"}, {"frequency_cm-1": 55, "symmetry": "A″", "area_percent_of_strongest": 11, "kinetic_energy_and_motion": "Cd 47%, Se 45%"}, {"frequency_cm-1": 59, "symmetry": "A′", "area_percent_of_strongest": 100, "kinetic_energy_and_motion": "Se 53%, Cd 33%"}, {"frequency_cm-1": 68, "symmetry": "A′", "area_percent_of_strongest": 59, "kinetic_energy_and_motion": "Se 60%, Cd 21%, Mg 18%"}, {"frequency_cm-1": 75, "symmetry": "A″", "area_percent_of_strongest": 21, "kinetic_energy_and_motion": "Se 65%, Mg 20%, Cd 16%"}, {"frequency_cm-1": 85, "symmetry": "A″", "area_percent_of_strongest": 32, "kinetic_energy_and_motion": "Se 53%, Cd 31%, Mg 16%"}, {"frequency_cm-1": 90, "symmetry": "A′", "area_percent_of_strongest": 15, "kinetic_energy_and_motion": "Se 60%, Cd 22%, Mg 18%"}, {"frequency_cm-1": 98, "symmetry": "A′", "area_percent_of_strongest": 16, "kinetic_energy_and_motion": "Se 66%, Mg 19%"}, {"frequency_cm-1": 100, "symmetry": "A″", "area_percent_of_strongest": 3, "kinetic_energy_and_motion": "Se 68%, Mg 19%"}, {"frequency_cm-1": 153, "symmetry": "A′", "area_percent_of_strongest": 18, "kinetic_energy_and_motion": "Se 76%, Cd 19%"}, {"frequency_cm-1": 154, "symmetry": "A″", "area_percent_of_strongest": 5, "kinetic_energy_and_motion": "Se 69%, Cd 25%"}, {"frequency_cm-1": 158, "symmetry": "A″", "area_percent_of_strongest": "<1", "kinetic_energy_and_motion": "Se 87%"}, {"frequency_cm-1": 160, "symmetry": "A′", "area_percent_of_strongest": 12, "kinetic_energy_and_motion": "Se 88%"}, {"frequency_cm-1": 163, "symmetry": "A″", "area_percent_of_strongest": 2, "kinetic_energy_and_motion": "Se 93%; stretches Cd–Se"}, {"frequency_cm-1": 171, "symmetry": "A′", "area_percent_of_strongest": 12, "kinetic_energy_and_motion": "Se 71%, Cd 28%; stretches Cd–Se"}, {"frequency_cm-1": 174, "symmetry": "A″", "area_percent_of_strongest": 5, "kinetic_energy_and_motion": "Se 70%, Cd 28%; stretches Cd–Se"}, {"frequency_cm-1": 177, "symmetry": "A′", "area_percent_of_strongest": 5, "kinetic_energy_and_motion": "Se 74%, Cd 25%; stretches Cd–Se"}, {"frequency_cm-1": 177, "symmetry": "A″", "area_percent_of_strongest": 2, "kinetic_energy_and_motion": "Se 72%, Cd 27%; stretches Cd–Se"}, {"frequency_cm-1": 180, "symmetry": "A′", "area_percent_of_strongest": 5, "kinetic_energy_and_motion": "Se 72%, Cd 27%; stretches Cd–Se"}, {"frequency_cm-1": 183, "symmetry": "A″", "area_percent_of_strongest": 3, "kinetic_energy_and_motion": "Se 79%, Cd 20%; stretches Cd–Se"}, {"frequency_cm-1": 273, "symmetry": "A″", "area_percent_of_strongest": 1, "kinetic_energy_and_motion": "Mg 76%, Se 24%; stretches Mg–Se"}, {"frequency_cm-1": 275, "symmetry": "A′", "area_percent_of_strongest": 1, "kinetic_energy_and_motion": "Mg 78%, Se 22%; stretches Mg–Se"}, {"frequency_cm-1": 277, "symmetry": "A′", "area_percent_of_strongest": 2, "kinetic_energy_and_motion": "Mg 78%, Se 22%; stretches Mg–Se"}, {"frequency_cm-1": 278, "symmetry": "A″", "area_percent_of_strongest": 4, "kinetic_energy_and_motion": "Mg 85%, Se 15%; stretches Mg–Se"}, {"frequency_cm-1": 279, "symmetry": "A′", "area_percent_of_strongest": 6, "kinetic_energy_and_motion": "Mg 77%, Se 23%; stretches Mg–Se"}, {"frequency_cm-1": 280, "symmetry": "A″", "area_percent_of_strongest": 1, "kinetic_energy_and_motion": "Mg 80%, Se 20%; stretches Mg–Se"}, {"frequency_cm-1": 281, "symmetry": "A″", "area_percent_of_strongest": 3, "kinetic_energy_and_motion": "Mg 80%, Se 20%; stretches Mg–Se"}, {"frequency_cm-1": 282, "symmetry": "A′", "area_percent_of_strongest": 2, "kinetic_energy_and_motion": "Mg 81%, Se 19%; stretches Mg–Se"}, {"frequency_cm-1": 286, "symmetry": "A′", "area_percent_of_strongest": 2, "kinetic_energy_and_motion": "Mg 84%, Se 16%; stretches Mg–Se"}, {"frequency_cm-1": 287, "symmetry": "A″", "area_percent_of_strongest": "<1", "kinetic_energy_and_motion": "Mg 89%; stretches Mg–Se"}, {"frequency_cm-1": 290, "symmetry": "A′", "area_percent_of_strongest": "<1", "kinetic_energy_and_motion": "Mg 89%; stretches Mg–Se"}, {"frequency_cm-1": 302, "symmetry": "A″", "area_percent_of_strongest": "<1", "kinetic_energy_and_motion": "Mg 94%; stretches Mg–Se"}], "optical_modes_by_where_symmetry_allows_them": {"Raman and infrared": "16A′ + 17A″"}, "mean_electronic_permittivity": 4.83}, "structure": {"cell": {"a": 7.327, "b": 12.691, "c": 7.33, "beta": 109.48}, "sites": [["Mg", "4a", 0, 0.0828, 0], ["Mg", "4a", 0.0017, 0.2488, 0.5], ["Cd", "4a", 0.0019, 0.415, 0.001], ["Se", "4a", 0.3707, 0.0874, 0.1184], ["Se", "4a", 0.373, 0.2552, 0.6287], ["Se", "4a", 0.385, 0.4168, 0.129]], "relaxed_in": "r²SCAN+rVV10", "starting_structure": "a calculated one from the Alexandria database"}, "ground_state": {"method": "r²SCAN+rVV10", "program": "dft", "energy_above_hull_meV_per_atom": 17, "magnetic_order": "none"}, "notes_on_the_results": {"notes": ["Its lines under 50 cm⁻¹ aren't counted among the strongest, in the shares or in the efficiencies. They lie close to the laser's own line, and their areas go nearly as the inverse square of an unsure frequency. As calculated, and in percent of the strongest line above 50 cm⁻¹, those areas are under 1 at 42 and 9 at 43 cm⁻¹.", "In the vibration at 59 cm⁻¹, with the largest move of an atom taken as 0.1 Å, the first-order changes of length include −0.01 to +0.03 Å for Cd–Se (2.64 to 2.65 Å long).", "With a least direct gap of only 2.45 eV in r²SCAN+rVV10, the Raman strengths are rough, and in our test a gap of 1.2 eV gave ZnO the wrong strongest line. They grow fast as a gap narrows, so any error in the gap shows in them, and a laser of 2.33 eV that is near the real gap, or above it, gives other strengths, by resonance.", "Polar modes are given at their transverse frequencies, with only the Raman area that is scattered within about 15 cm⁻¹ of those. Their longitudinal and oblique waves scatter at other frequencies, up to 327 cm⁻¹, and are left out of the lines, the total and the shares."]}, "run_times": {"this_property": ["r²SCAN+rVV10 finite-difference Γ-point phonons with their ground state (12 atoms, 60 k-points): 9.5 min on 4 vCPUs (Intel Xeon 6975P-C).", "r²SCAN DFPT permittivity and Born charges with their ground state (12 atoms, 60 k-points, further k-points of its own for the field's response): 6.3 min on 4 vCPUs (Intel Xeon Platinum 8259CL).", "r²SCAN DFPT Raman tensors and χ⁽²⁾ with their ground state (12 atoms, 4×4×4 k-mesh, further k-points of its own for the field's response): 14 min on 16 vCPUs (AMD EPYC).", "Together these used 4.9 vCPU-hours."]}}